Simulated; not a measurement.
{"formula": "CoTcCl6", "space_group": "C2/m", "property": "magnetic ground state among collinear orders", "method": {"name": "r²SCAN+U+rVV10 (U = 2.3 eV on Co)", "program": "dft", "known_error": "On oxides and halides with a U in our tests, it told rightly whether a magnet has a net moment or is an antiferromagnet in 158 of 184, missed measured ordered moments by 0.3 μB on average, and gave an order to 10 of 11 that really have none. Its competing phases and elements may have used any of our builds. Put on one zero, their energies agreed within 0.13 meV per atom in nine of ten, but about one magnetic run in fifty ended in another state."}, "notes": ["The moments are spins alone, and a site's is that within a sphere whose radius is about 0.4 of its atom's shortest bond. That holds only a third to three quarters of a 4d or 5d ion's spin.", "A label such as Cl1 counts that element's sites, in the structure's order."], "caution": "Some of these results are doubtful; see the notes after them.", "values": {"magnetic_order": "antiferromagnetic", "kind_of_order_is_decided_in_this_method": true, "net_moment_μB_per_formula_unit": 0.0, "site_moments_μB": {"Co": [2.65, -2.65], "Tc": [2.04, -2.04], "Cl1": [0.08, -0.08, 0.02, -0.02], "Cl2": [0.08, -0.08, 0.0]}, "list_of_orders": [{"order": "spins opposed in none of the Co–Tc pairs at 2.98 Å, none of the Tc–Tc pairs at 5.96 Å, 2/3 of the Co–Co pairs at 6.11 Å and all of the Co–Tc pairs at 6.76 Å", "energy_meV_per_magnetic_atom": -2.3}, {"order": "spins opposed in none of the Co–Tc pairs at 2.98 Å, none of the Tc–Tc pairs at 5.96 Å, 2/3 of the Co–Co pairs at 6.11 Å and half of the Co–Tc pairs at 6.76 Å", "energy_meV_per_magnetic_atom": -2.2}, {"order": "spins opposed in none of the Co–Tc pairs at 2.98 Å, none of the Tc–Tc pairs at 5.96 Å, 2/3 of the Co–Co pairs at 6.11 Å and none of the Co–Tc pairs at 6.76 Å", "energy_meV_per_magnetic_atom": -2.0}, {"order": "the ground state's order (spins opposed in half of the Co–Tc pairs at 2.98 Å, all of the Tc–Tc pairs at 5.96 Å, 2/3 of the Co–Co pairs at 6.11 Å and half of the Co–Tc pairs at 6.76 Å)", "energy_meV_per_magnetic_atom": -1.2}, {"order": "parallel spins", "energy_meV_per_magnetic_atom": 0}, {"order": "spins opposed in all of the Co–Tc pairs at 2.98 Å, none of the Tc–Tc pairs at 5.96 Å, 2/3 of the Co–Co pairs at 6.11 Å and none of the Co–Tc pairs at 6.76 Å", "energy_meV_per_magnetic_atom": 0.6}, {"order": "Co opposed to Tc (spins opposed in all of the Co–Tc pairs at 2.98 Å, none of the Tc–Tc pairs at 5.96 Å, none of the Co–Co pairs at 6.11 Å and all of the Co–Tc pairs at 6.76 Å)", "energy_meV_per_magnetic_atom": 1.8}]}, "structure": {"cell": {"a": 6.093, "b": 10.578, "c": 5.987, "beta": 89.14}, "sites": [["Co", "2a", 0, 0, 0], ["Tc", "2c", 0, 0, 0.5], ["Cl", "4i", 0.3102, 0, 0.2593], ["Cl", "8j", 0.1511, 0.1542, 0.7395]], "relaxed_in": "r²SCAN+U+rVV10 (U = 2.3 eV on Co)", "starting_structure": "a calculated one from the Alexandria database"}, "ground_state": {"method": "r²SCAN+U+rVV10", "program": "dft", "energy_above_hull_meV_per_atom": 26}, "notes_on_the_results": {"notes": ["By their coarse meshes of k-points, the list's energies can be several meV off.", "Spins are opposed in half of the Co–Tc pairs at 2.99 Å. The spins form (111) layers 2.0 Å apart, two up and two down.", "This is the lowest state found from 19 collinear starts. The list's distances and energies, per Co or Tc atom, are from rougher runs with fewer k-points, on the structure relaxed from parallel spins. With the two compared states relaxed and with the full k-points, this state lies 4.5 meV per Co or Tc atom below parallel spins. The order that is lowest in the list has no final run to set against this one, so the pattern of the opposed spins is in doubt. The list leaves out further states, from −1.4 up.", "In its magnetic order, a distortion shifts atoms by up to 0.03 Å, which is averaged out in the structure that is given. Before that averaging, Co has 6 Cl at 2.42 to 2.48 Å.", "The electrons with a U may settle in several states, and this is the lowest that a search found in this cell.", "The crystal has moments on Tc, which has no U, and in our tests on such compounds the gap in r²SCAN+U+rVV10 was typically a third of HSE06's."]}}